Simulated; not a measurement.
{"formula": "FePS3", "space_group": "C2/m", "property": "the optical frequencies, with the atoms that move in each", "method": {"name": "lattice dynamics at Γ, starting from the crystal as relaxed in AM05", "program": "VASP 6.6.1", "run_in": "AM05", "as_run": ["VASP calculated the vibrations at Γ from displacements in AM05, for the relaxed crystal, in its magnetic order."], "in_general": "The harmonic frequencies at the zone centre of the primitive cell are calculated in the ground state's own method and magnetic order, for a metal or an insulator. They leave out the longitudinal shift, anharmonicity and the rest of the zone, so they can't show that a crystal is stable. Against 15 or more crystals' measurements, r²SCAN's and HSE06's highest frequency was typically 2 or 3% off, more if soft. Our DFT code gives the force constants, or VASP the forces on displaced atoms, from which our own scripts take them. The scripts impose the crystal's symmetry and the acoustic sum rule, and find the modes.", "caveats": ["The ground state's runs didn't search the filling of the open d or f shell, so a state of lower energy, perhaps with a gap, may have been missed."]}, "notes": ["VASP calculated the vibrations at Γ from displacements in AM05, for the relaxed crystal, in its magnetic order."], "caution": "Some of these results are doubtful; see the notes after them.", "structure": {"cell": {"a": 5.809, "b": 10.093, "c": 10.35, "beta": 101.69}, "sites": [["Fe", "4g", 0, 0.1686, 0], ["P", "4i", 0.462, 0, 0.8926], ["S", "4i", 0.2125, 0, 0.1521], ["S", "8j", 0.2253, 0.3297, 0.153]], "relaxed_in": "AM05", "starting_structure": "a measured one from the Crystallography Open Database"}, "values": {"lowest_optical_vibration_at_Γ_in_cm⁻¹": 46, "highest_vibration_at_Γ_without_the_longitudinal_shift_in_cm⁻¹": 559}, "notes_on_the_results": {"notes": ["Optical vibrations at Γ in cm⁻¹, each with the element that has the largest share of its kinetic energy: 46 (81% Fe), 70 (77% Fe), 106 (71% Fe), 140 (74% S), 142 (77% S), 157 (67% S), 158 (67% S), 161 (44% P), 179 (49% S), 184 (53% S), 196 (99% S), 216 (100% S), 217 (86% S), 217 (84% S), 219 (74% S), 237 (86% S), 240 (86% S), 252 (60% S), 255 (80% S), 258 (81% S), 363 (85% S), 425 (77% S), 546 (61% P), 548 (61% P), 554 (84% P), 557 (59% P), 559 (59% P).", "Each element's frequency in cm⁻¹, if one of its atoms moved in every primitive cell, all in step, with the other atoms held, as a root mean square over sites and directions: Fe 139, P 433 and S 273. The root mean square of all the frequencies at Γ, with the three acoustic ones as zero, is 293 cm⁻¹."], "on_the_method": {"caveats": ["Its layers, chains or molecules are all but unbound in this functional, so its volume probably depends on where the relaxation stopped."]}}, "run_times": {"this_calculation": ["VASP, AM05 forces in one displaced cell for Γ phonons, 17 runs (10 atoms, 300 k-points, spin-polarised): 85 min to 3.2 h each on 16 vCPUs, summing to 41 h."]}}